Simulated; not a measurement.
{"formula": "NaBa2ReO6", "space_group": "Fm-3m", "property": "Bader charges", "method": {"name": "r²SCAN, with Bader's analysis of the density", "program": "our DFT code", "known_error": "In our tests on over 100 crystals, our DFT code's and VASP's mean charges of an element differed by 0.01 e in the median, and by about 0.3 e at most, in perchlorates, where our DFT code's match a calculation with all the electrons."}, "notes": ["A Bader charge is not an oxidation state: in a salt it's usually smaller, and in an alloy it also counts how the atoms share the space.", "Our own script averages the atoms' charges, and gives any maximum of the density on a bond between two like atoms of a non-metal or metalloid to those atoms.", "The values leave out spin–orbit coupling.", "The remaining notes are on the crystal's structure and ground state.", "The gap in r²SCAN is typically 20 to 30% too narrow, by our tests."], "values": {"mean_charges_e": {"Na": 0.87, "Ba": 1.63, "Re": 3.1, "O": -1.21}, "mean_basin_volumes_Å3": {"Na": 7.0, "Ba": 22.8, "Re": 8.3, "O": 13.6}}, "structure": {"cell": {"a": 8.296}, "sites": [["Na", "4a", 0, 0, 0], ["Ba", "8c", 0.25, 0.25, 0.25], ["Re", "4b", 0.5, 0.5, 0.5], ["O", "24e", 0.274, 0, 0]], "relaxed_in": "r²SCAN", "starting_structure": "a measured one from the Crystallography Open Database"}, "ground_state": {"method": "r²SCAN", "program": "our DFT code", "energy_above_hull_meV_per_atom": 0, "magnetic_order": "none"}, "run_times": {"this_property": ["Our DFT code, r²SCAN single point with Bader charges (10 atoms, 7×7×7 k-mesh): 11 s on 4 vCPUs (AMD EPYC)."]}}